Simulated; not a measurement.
{"formula": "PtS2", "space_group": "R-3m", "property": "lattice thermal conductivity", "of": {"temperature_K": 300}, "method": {"name": "harmonic phonons by finite displacements in r²SCAN+rVV10", "program": "Our DFT code for the forces and phonopy 4.13 for the interpolation, with our own scripts for the force constants and sums", "known_error": "In our tests of r²SCAN, 11 of 136 crystals with a measured structure had an imaginary mode, and in 7 crystals whose lowest mode was at 20i to 73i cm⁻¹, VASP's lay within 9 cm⁻¹ of it."}, "notes": ["Wavevectors q are in the reciprocal axes of the conventional cell.", "The values leave out spin–orbit coupling.", "The remaining notes are on the crystal's structure and ground state.", "The gap in r²SCAN+rVV10 is typically 20 to 30% too narrow, by our tests."], "structure": {"cell": {"a": 3.523, "c": 18.561}, "sites": [["Pt", "3a", 0, 0, 0], ["S", "6c", 0, 0, 0.4005]], "relaxed_in": "r²SCAN+rVV10", "starting_structure": "a calculated one from the Alexandria database"}, "values": {"conductivity_W_per_m_K": null}, "ground_state": {"method": "r²SCAN+rVV10", "program": "our DFT code", "energy_above_hull_meV_per_atom": 38, "magnetic_order": "none"}, "notes_on_the_results": {"notes": ["No conductivity was calculated, since the Boltzmann equation needs every phonon to be real.", "There are imaginary modes at 1 of the 8 wavevectors that were calculated. The lowest calculated mode is 16i cm⁻¹ at q = (0, 0, 3/2). It has 75% of its kinetic energy on Pt and 25% on S, and moves the atoms mostly perpendicular to c. So the crystal would probably distort at 0 K, unless zero-point motion prevents it. Heat can make such a structure stable, which harmonic phonons can't show.", "The remaining notes are on the crystal's structure and ground state.", "The crystal lies 38 meV per atom above another structure of this formula, a measured one (COD 1541044) in space group P-3m1."]}, "run_times": {"this_property": ["Our DFT code, r²SCAN+rVV10 single point, 15 runs: from 5 s (3 atoms, 512 k-points) to 15 s (6 atoms, 256 k-points) on 4 vCPUs (AMD EPYC), summing to 3.0 min.", "Our DFT code, r²SCAN+rVV10 single point, 12 runs (12 atoms, 128 k-points): 11 to 15 s each on 16 vCPUs (AMD EPYC), summing to 2.5 min.", "Our DFT code, r²SCAN DFPT permittivity and Born charges with their ground state (3 atoms, 256 k-points, further k-points of its own for the field's response): 28 s on 4 vCPUs (AMD EPYC).", "phonopy, phonon spectrum and thermal properties from given force constants (3 atoms): 2 s on 4 vCPUs (AMD EPYC).", "phonopy, phonon density of states from given force constants (3 atoms): 2 s on 4 vCPUs (AMD EPYC).", "Together these used 54 vCPU-minutes."]}}